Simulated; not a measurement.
{"formula": "Ho3Ni6Al2", "space_group": "Im-3m", "property": "optical response and colour of a metal", "method": {"name": "r²SCAN", "program": "our DFT code", "known_error": "In our tests on 21 metals, its reflectance near 633 nm missed the measured one by 4 percentage points in the median, but by 19 to 28 in copper, TiN and AuAl₂, and in an earlier test by 38 in VN."}, "notes": ["The spectrum is that of independent particles, without local fields or spin–orbit coupling. The free electrons' damping isn't calculated, but taken as 0.1 eV. The transitions between bands are smeared by 0.1 eV, and their lifetimes, which would smooth peaks and dips, are left out.", "A reflectance is a flat surface's at normal incidence, and the colour is that of its mirror reflection in daylight. They and ε are means over polarisations. The film is free-standing and has that mean ε, and the sunlight is AM1.5G. The sphere is far smaller than the wavelength, and a value for a range is a mean over photon energy.", "The 4f electrons of Ho are held in the core, so every transition from or to them is missing.", "The lowest plasmon is taken as the first energy at which ε₁ rises through zero with an ε₂ under 2, or under 5 if that zero is sharp. The strongest peak of energy loss can lie far higher. Over 8 eV ε₁ often grazes zero, so the plasmon can be many eV wide, and another zero could have counted. Its energy hasn't been tested against measurement.", "The remaining notes are on the crystal's structure and ground state.", "Ho is calculated as trivalent, with its 4f electrons held in the core, so their moment and levels are left out. Its PAW file is pslibrary's, regenerated with an added f projector that was set by agreement with VASP."], "values": {"unscreened_plasma_energy_of_free_electrons_eV": 2.35, "lowest_plasmon_eV": 14.08, "interband_onset_eV": null, "reflectance_percent": {"450 nm": 52, "550 nm": 65, "633 nm": 69, "650 nm": 67}, "permittivity_at_633_nm": {"ε1": -13, "ε2": 35}, "interband_ε2": {"0.5 eV": 90, "0.75 eV": 64, "1 eV": 35, "1.25 eV": 25, "1.5 eV": 25, "2 eV": 30, "3 eV": 9.7, "5 eV": 6.3}, "plasmonic_quality_−ε1/ε2_at_633_nm": 0.38, "colour_CIELAB": {"L*": 85, "a*": -1, "b*": 11, "C*": 11}, "sunlight_absorbed_by_an_opaque_piece_percent": 39, "daylight_through_a_10_nm_film_percent": 21, "absorption_of_a_small_sphere_in_water_um2_per_um3": {"400 to 700 nm": 18, "700 to 1350 nm": 4.7}, "mean_interband_ε2_from_800_to_2500_nm": 45}, "structure": {"cell": {"a": 8.823}, "sites": [["Ho", "12e", 0.2943, 0, 0], ["Ni", "24h", 0, 0.3342, 0.3342], ["Al", "8c", 0.25, 0.25, 0.25]], "relaxed_in": "r²SCAN", "starting_structure": "a measured one from the Crystallography Open Database"}, "ground_state": {"method": "r²SCAN", "program": "our DFT code", "energy_above_hull_meV_per_atom": 0, "magnetic_order_without_4f_moments": "none"}, "notes_on_the_results": {"notes": ["The mean ε₁ first rises through zero at 0.31 eV, but with an ε₂ of 108 that is too damped to count as a plasmon. The lowest zero that is sharp, or has little loss, is the plasmon at 14.08 eV.", "Up to 8 eV, the mean ε₂ of the transitions between bands has a local peak of 40 at 1.8 eV. It is already over 1 at 0.3 eV, the lowest energy that is looked at, so no onset is given. A clear window, in which it stays under 1 just above the plasmon, is looked for only where the plasmon lies under 5 eV.", "The absorption of a small sphere of it in water has no strong, clear peak between 0.5 and 5 eV, but rises to 81 μm² per μm³ by 5 eV. The sphere's plasmon needs ε₁ near −3.5 and a small ε₂."]}, "run_times": {"this_property": ["Our DFT code, r²SCAN single point with independent-particle optics (22 atoms, 6×6×6 k-mesh, 342 bands, k·p interpolation between the k-points): 3.7 min on 4 vCPUs (AMD EPYC)."]}}